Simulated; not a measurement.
{"formula": "Ga4AlSb5", "space_group": "R3m", "property": "point defect", "of": {"defect": "Al vacancy"}, "method": {"name": "HSE06 supercell at one k-point, with the atoms held where r²SCAN+rVV10 left them after a search in PBEsol, and corrected for its size, with a higher spin's energy counted from its closed shell's by a second code", "program": "VASP 6.6.1, with our DFT code for the band gap and the permittivities, our DFT code for the energy of a higher spin against its closed shell, and pydefect 0.10.1 for the correction", "known_error": "This sort of defect wasn't checked systematically, but donors' levels deeper than 0.1 eV were 0.3 eV from measured ones on average, and anion vacancies' 0.5 eV. None of those checks against measurement had a state whose energy was counted from its closed shell's by a second code, as one is here."}, "notes": ["The remaining notes are on the crystal's structure and ground state.", "Without spin–orbit coupling, a narrow gap in r²SCAN+rVV10 of a compound of Sb, Te, Hg or Tl can be too wide as well as too narrow.", "With spin–orbit coupling a gap in r²SCAN+rVV10 is usually too narrow, so it needn't be nearer the real one than the gap without."], "caution": "Some of these results are doubtful; see the notes after them.", "structure": {"cell": {"a": 4.325, "c": 52.961}, "sites": [["Ga", "3a", 0, 0, 0], ["Ga", "3a", 0, 0, 0.2004], ["Ga", "3a", 0, 0, 0.3998], ["Ga", "3a", 0, 0, 0.6002], ["Al", "3a", 0, 0, 0.8], ["Sb", "3a", 0, 0, 0.0499], ["Sb", "3a", 0, 0, 0.2503], ["Sb", "3a", 0, 0, 0.4498], ["Sb", "3a", 0, 0, 0.6501], ["Sb", "3a", 0, 0, 0.8504]], "relaxed_in": "r²SCAN+rVV10", "starting_structure": "a guess, made by putting other elements into another crystal's structure, and relaxing or resizing it with learned potentials"}, "values": {"host_band_gap_eV": 0.96, "stable_charges": [3, 1, -1, -2, -3], "further_charges_may_be_stable": true, "transition_levels": [{"charges": "+3/+1", "above_valence_band_eV": 0.1, "below_conduction_band_eV": 0.86}, {"charges": "+1/-1", "above_valence_band_eV": null, "below_conduction_band_eV": null}, {"charges": "-1/-2", "above_valence_band_eV": null, "below_conduction_band_eV": null}, {"charges": "-2/-3", "above_valence_band_eV": 0.76, "below_conduction_band_eV": 0.2}]}, "ground_state": {"method": "r²SCAN+rVV10", "program": "our DFT code", "energy_above_hull_meV_per_atom": 1, "magnetic_order": "none"}, "notes_on_the_results": {"notes": ["Charges from +3 to −3 were calculated, in a supercell of 70 atoms whose images lie 11.4 Å apart. There, at one mean-value k-point, away from Γ, VASP relaxed about 30 defect structures with PBEsol, and then, with r²SCAN+rVV10, the best at each charge that the defect held. A relaxation stops, often at its first step in the second functional, once it is predicted to gain under 4 meV more in the first or 8 meV in the second, and that gain is counted. One that runs out of steps may have up to 50 meV left. The size correction (after Kumagai and Oba) uses a static permittivity of 15.0 to 15.2 by axis.", "VASP then ran HSE06 on seven of the defect's structures and on the perfect cell, with the atoms held. Those are the states that were stable in r²SCAN or might become so, and the hybrid hasn't tested any other charge. The valence-band top is the perfect cell's highest level, moved by r²SCAN's step from its k-point to the true top, and the gap of 1.0 eV is HSE06's by our DFT code. These values leave out spin–orbit coupling, which narrows the ground state's gap by 0.21 eV.", "A carrier is widely spread in the hybrid. In so small a cell its exchange with itself and the size correction then make its level too deep, so that isn't settled. In our tests such acceptors came out 0.15 to 0.35 eV deeper than measured.", "A hybrid can put a charge's structures and spins in another order than r²SCAN+rVV10 does, and tends to favour bonds between anions. So any other one that r²SCAN+rVV10 had relaxed was to be repeated too, if by r²SCAN+rVV10's differences of energy it would come within 0.2 eV of being stable in HSE06, or within 0.8 eV where it has more such bonds than r²SCAN+rVV10's choice. That added three runs, at a charge of 0 and −1, but none of them changes the stable states.", "As the Fermi level rises through the gap, the defect's charge goes from +3 to +1, then −1, then −2, then −3. (+3/+1) lies 0.10 eV above the valence-band top and 0.86 eV below the conduction-band bottom. It takes more than one electron at once (negative U), and there the charge +2 lies 0.12 eV higher. (+1/−1) isn't settled, and came out 0.20 eV above the valence-band top and 0.76 eV below the conduction-band bottom. It takes more than one electron at once, but there the charge 0 lies 0.04 eV higher, so near that a negative U isn't shown. (−1/−2) isn't settled, and came out 0.24 eV above the valence-band top and 0.72 eV below the conduction-band bottom. (−2/−3) lies 0.76 eV above the valence-band top and 0.20 eV below the conduction-band bottom.", "Counting from the valence-band top, the study from r²SCAN+rVV10's energies, in the same gap, has (+1/0) at 0.02 eV; (0/−1) shallow, about 0.019 eV from the valence-band top by a hydrogen-like model; (−1/−2) at 0.20 eV; (−2/−3) at 0.55 eV.", "At a charge of −3, its 4 nearest Sb (at first 2.66 Å away) move about 0.35 Å inwards. At a charge of −2, with one unpaired electron and 50% of the atoms' spin on two Sb, its 4 nearest Sb (at first 2.66 Å away) move about 0.35 Å inwards. At a charge of −1, with two unpaired electrons and 45% of the atoms' spin on three Sb, its 4 nearest Sb (at first 2.66 Å away) move about 0.3 Å inwards. At a charge of +1, one Sb atom nearby moves 2.3 Å, into the empty site, and then has 3 Sb at 2.84 to 2.89 Å. At a charge of +3, one Sb atom nearby moves 2.2 Å, into the empty site, and then has 3 Sb at 2.85 Å.", "Where a closed shell's last filled and first empty orbitals lay close in energy and were at least partly localised, our DFT code relaxed it in r²SCAN+rVV10 both without spin and as a triplet. For the charge of −1, where they lay 0.30 eV apart, the triplet was then relaxed in VASP too, and there it lies 0.15 eV higher than the closed shell. Our DFT code then ran HSE06 on both spins, each held at its own structure in r²SCAN+rVV10. The higher spin's energy is VASP's for the closed shell plus our DFT code's difference, and its atoms' spins are our DFT code's, by Hirshfeld's partition. In HSE06 the triplet at −1 is 0.10 eV higher than the closed shell, but the triplet is kept, since the other's wide orbital gains too much by exchange with itself in so small a cell. That is too near for HSE06 to settle the spin. No state with opposed spins and no net moment was sought.", "At a charge of −1 a carrier has a wide orbital, which in so small a cell gains up to 0.07 eV too much by exchange with itself, so it may be bound that much less.", "Where this defect's charge is +3, an atom has left its site, or a carrier lies some way off, so the defect has no clear centre. The size correction's point charge is then put at whichever of several places, among the defect's parts, makes the correction largest. One point charge describes so extended a defect only roughly, so that energy and its levels are less sure.", "At a charge of −1 or above, the vacancy's holes can bond the anions around it in many ways. So further starting structures brought those anions together, or moved one towards the empty site. The most promising new structures, if any, were also relaxed in r²SCAN+rVV10, and count where it finds them clearly lower. A still lower one isn't ruled out. That near the valence-band top, and at so high a charge, (+3/+1) may not lie in the gap at all, given the error of the correction for the cell's size. That near the conduction-band bottom, and at so high a charge, (−2/−3) may not lie in the gap at all, given the error of the correction for the cell's size.", "These further numbers aren't settled. Another state at a charge of −1 isn't counted, since a carrier has a wide orbital, which in so small a cell gains too much by exchange with itself. Another state at a charge of −1 isn't counted, since a carrier is held only weakly or loosely, and a distortion that wasn't calculated might trap it. If they are counted, then by HSE06's own states, at +3, +2, +1, 0, −1, −2 and −3, (+1/−1) lies 0.15 eV above the valence-band top, (−1/−2) lies 0.34 eV above the valence-band top and the uncounted state at a charge of −1 misses being stable by 0.07 eV. The energy of so spread a hole depends on the cell. At its one k-point, the perfect crystal's highest filled level lies 0.28 eV below the valence-band top, and the hole gains up to 0.07 eV by exchange with itself.", "Each charge's spin was chosen at a k-point that splits degenerate levels, and in PBEsol unless another came close there or a triplet was run as above, so a higher one may be the true one. At a charge of +1 and +3 it has in effect become Sb on Al's site beside a vacancy of Sb. No barrier to that change was calculated, so a plain vacancy may persist, with other levels. Only the nearest neighbours are listed, so longer bonds may be left out."]}, "run_times": {"this_property": ["Our DFT code, r²SCAN single point, 2 runs (10 atoms): 9 s (49 k-points) and 15 s (169 k-points) on 4 vCPUs (AMD EPYC).", "Our DFT code, r²SCAN single point with band energies, 3 runs (10 atoms, 100 k-points): from 14 s (bands at 7 k-points) to 27 s (bands at 55 k-points) on 4 vCPUs (AMD EPYC), summing to 57 s.", "Our DFT code, HSE06 single point with band energies (10 atoms, 64 k-points, bands at 2 k-points): 2.0 min on 16 vCPUs (AMD EPYC).", "Our DFT code, r²SCAN DFPT Γ-point phonons, permittivity and Born charges with their ground state (10 atoms, 169 k-points, further k-points of its own for the field's response): 4.4 min on 16 vCPUs (AMD EPYC).", "pydefect, finite-size charge corrections, 49 runs: 2 to 6 s each on 4 vCPUs, summing to 2.3 min.", "Our DFT code, r²SCAN+rVV10 relaxation of a supercell's atoms, to compare its spins, 2 runs (69 atoms, 1 k-point): 2.6 min (3 steps) and 5.5 min (spin-polarised, 4 steps) on 4 vCPUs (Intel Xeon).", "Our DFT code, HSE06 single point of a supercell, to compare its spins, 2 runs (69 atoms, 1 k-point): 2.7 min and 5.3 min (spin-polarised) on 4 vCPUs (Intel Xeon).", "Its runs, timed or not, include those on the perfect crystal, and the semilocal search for the defect's structures."]}}